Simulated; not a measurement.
{"formula": "Ag3BiSe3", "space_group": "R-3", "property": "refractive index and optical absorption", "method": {"name": "r²SCAN+rVV10 by independent particles, moved to HSE06's gap, without excitons, local fields, phonons or spin–orbit coupling", "program": "dft", "known_error": "In our tests on 54 crystals with direct gaps over 1.2 eV, it missed the refractive index measured below the gap by 3% on average, while Abbe numbers were about a quarter too high, and absorption near the edge was often only half the measured."}, "notes": ["If p, d or f levels of Bi form a band edge, spin–orbit coupling mixes them, which can brighten a weak or forbidden transition, though not one that parity forbids.", "The onsets share the error of HSE06's gap. In our tests on 56 compounds of Tl, Pb or Bi, HSE06 without spin–orbit coupling missed the measured gap by 0.5 eV on average, and was usually too wide.", "Coordinates of k are in the reciprocal axes of the conventional cell.", "The remaining notes are on the crystal's structure and ground state.", "r²SCAN+rVV10 puts Cu's and Ag's filled d levels too high, so such a compound's gap is typically 0.6 to 1.1 eV too narrow, and can close.", "With spin–orbit coupling a gap in r²SCAN+rVV10 is usually too narrow, so it needn't be nearer the real one than the gap without."], "caution": "Some of these results are doubtful; see the notes after them.", "structure": {"cell": {"a": 7.379, "c": 21.34}, "sites": [["Ag", "18f", 0.0136, 0.3681, 0.3679], ["Bi", "6c", 0, 0, 0.1676], ["Se", "18f", -0.0119, 0.333, 0.9066]], "relaxed_in": "r²SCAN+rVV10", "starting_structure": "a calculated one from the Alexandria database"}, "values": {"refractive_index_at_long_wavelengths": 3.73, "electronic_permittivity": 13.9, "refractive_index_at_589_nm": 5.26, "refractive_index_at_589_nm_by_polarisation": {"across c": 5.55, "along c": 4.71}, "birefringence_at_long_wavelengths": 0.13, "birefringence_at_589_nm": 0.837, "abbe_number": null, "onset_of_direct_absorption_at_1_per_μm_eV": 1.61, "onset_above_band_gap_eV": 0.15, "onset_of_direct_absorption_at_10_per_μm_eV": 1.78, "direct_absorption_at_589_nm_per_μm": 42, "efficiency_of_an_ideal_solar_cell_0.5_μm_thick_by_direct_absorption_percent": 27.0}, "ground_state": {"method": "r²SCAN+rVV10", "program": "dft", "energy_above_hull_meV_per_atom": 55, "magnetic_order": "none"}, "notes_on_the_results": {"notes": ["Every transition is moved up by 0.35 eV, which makes the least direct gap 1.57 eV, as in HSE06. The band gap in HSE06 is 1.45 eV, and without phonons nothing is absorbed between the two.", "The transition across r²SCAN+rVV10's least direct gap, at a point near k = (0, 0, 0.6), is weak: its Kane energy 2|p|²/m is 0.90 eV, as a mean over polarisations (0.00 across c and 2.7 along c). The first transition at that point whose mean Kane energy is 1 eV or more lies 0.46 eV higher.", "The polarisations' onsets lie close together: their spread, from where one reaches 1 per μm to where all do, is 0.08 eV.", "Up to 9 eV, the mean ε₂, smoothed by 0.1 eV, has peaks of 22 at 2.3 eV and 6.6 at 6.4 eV.", "Light of 589 nm lies above the direct gap, so the index there is the real part of a complex one, which we haven't tested and which can change fast with the wavelength. The mean index doesn't rise from 656 nm to 486, where it is 5.38 and 3.79, so it has no Abbe number.", "Sunlight (AM1.5G) offers 30.7 mA/cm² above the band gap of 1.45 eV, of which a film 500 nm thick on a mirror, with no reflection at its front, absorbs 25.5 by direct transitions. With only the radiative loss of a perfect absorber with that gap, a film's efficiency would be 27.0%.", "Spin–orbit coupling, which is left out, narrows the least direct gap by 0.42 eV, and may move the onsets by as much. A solar cell's efficiency could be far from this one.", "The remaining notes are on the crystal's structure and ground state.", "Another structure of this formula, one built by analogy in space group R3c, lies 9 meV per atom below the crystal."]}, "run_times": {"this_property": ["HSE06 single point with band energies (14 atoms, 4×4×4 k-mesh, bands at 6 k-points): 66 s on 16 vCPUs (AMD EPYC).", "r²SCAN+rVV10 single point with independent-particle optics (14 atoms, 4×4×4 k-mesh, 182 bands, k·p interpolation between the k-points): 95 s on 4 vCPUs (AMD EPYC).", "r²SCAN+rVV10 single point with independent-particle optics (14 atoms, 4×4×4 k-mesh, 1 k-point for the optics, 21 empty bands): 43 s on 4 vCPUs (AMD EPYC).", "Together these used 27 vCPU-minutes."]}}